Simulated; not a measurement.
{"formula": "KBe2AsH2", "space_group": "Cmcm", "property": "electric field gradients and quadrupole couplings", "method": {"name": "r²SCAN", "program": "dft", "known_error": "In our tests on 74 crystals, 83 quadrupole couplings of various elements lay typically 10% from the measured ones, and within 25% four times in five, though small ones can be far off."}, "notes": ["The gradients are for atoms at rest. Vzz is the tensor's principal value of largest size. A coupling is the size of eQVzz/h, for the isotope's tabulated quadrupole moment Q (Stone, IAEA, INDC(NDS)-0833, 2021).", "Our tests had no ²H.", "The remaining notes are on the crystal's structure and ground state.", "The gap in r²SCAN is typically 20 to 30% too narrow, by our tests."], "values": {"sites": {"K": {"Vzz_1e21_V_per_m2": 0.48, "asymmetry": 0.53, "isotope": "39K", "quadrupole_coupling_size_MHz": 0.703, "highest_NQR_line_MHz": 0.367}, "Be": {"Vzz_1e21_V_per_m2": -0.196, "asymmetry": 0.28, "isotope": "9Be", "quadrupole_coupling_size_MHz": 0.25, "highest_NQR_line_MHz": 0.127}, "As": {"Vzz_1e21_V_per_m2": 2.46, "asymmetry": 0.69, "Vzz_axis": "along b", "isotope": "75As", "quadrupole_coupling_size_MHz": 18.5, "highest_NQR_line_MHz": 9.97}, "H": {"Vzz_1e21_V_per_m2": -0.69, "asymmetry": 0.51, "isotope": "2H", "quadrupole_coupling_size_MHz": 0.048, "highest_NQR_line_MHz": 0.042}}}, "structure": {"cell": {"a": 6.992, "b": 12.375, "c": 4.384}, "sites": [["K", "4c", 0, 0.1727, 0.25], ["Be", "8e", 0.3323, 0, 0], ["As", "4c", 0, 0.6289, 0.25], ["H", "8g", 0.2052, 0.9565, 0.25]], "relaxed_in": "r²SCAN", "starting_structure": "a calculated one from the Alexandria database"}, "ground_state": {"method": "r²SCAN", "program": "dft", "energy_above_hull_meV_per_atom": 0, "magnetic_order": "none"}, "notes_on_the_results": {"notes": ["By Löwdin's projections, As's p orbital along the axis of Vzz holds 1.36 electrons, and the two across it 1.27 each on average. These counts move charge from anions to cations, so they compare only between sites with like neighbours, and to about 0.03 electron. In our tests an imbalance of under 0.2 electron followed the gradient poorly."]}, "run_times": {"this_property": ["r²SCAN single point with electric field gradients (12 atoms, 192 k-points): 10 s on 4 vCPUs (Intel Xeon).", "r²SCAN single point (12 atoms, 192 k-points): 18 s on 4 vCPUs (Intel Xeon).", "Together these used 1.9 vCPU-minutes."]}}